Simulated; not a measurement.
{"formula": "LaNi12B6", "space_group": "Cmc2_1", "property": "sound speeds, the Debye temperature, and rough estimates of the thermal conductivity", "method": {"name": "Christoffel's equation for sound, starting from the crystal as relaxed in rVV10", "program": "VASP 6.6.1", "in_general": "The elastic constants, from strained cells in the ground state's own method, give the speeds and the Debye temperature. Cahill's model gives the conductivity of a glass, and Slack's formula a rough one for the crystal, with no scattering calculated and the anharmonicity guessed from Poisson's ratio. In our test on 51 measured crystals, with r²SCAN's elastic constants, Slack's was typically off by a factor of 2.6, either way. The ground state's own program gives the stresses. Our own scripts fit the elastic constants to them, and apply the published formulas."}, "caution": "Some of these results are doubtful; see the notes after them.", "values": {"longitudinal_sound_speed_of_a_polycrystal_in_km/s": null, "shear_sound_speed_of_a_polycrystal_in_km/s": null, "Debye_mean_of_the_sound_speeds_in_km/s": null, "highest_sound_speed_in_any_direction_in_km/s": null, "lowest_sound_speed_in_any_direction_in_km/s": null, "acoustic_impedance_of_a_polycrystal_in_MRayl": null, "Debye_temperature_from_the_elastic_constants_in_K": null, "least_lattice_thermal_conductivity_at_300_K_by_Cahill's_model_in_W/(m_K)": null, "lattice_thermal_conductivity_at_300_K_by_Slack's_formula_in_W/(m_K)": null}, "structure": {"cell": {"a": 9.661, "b": 7.451, "c": 11.152}, "sites": [["La", "4a", 0, 0.1675, -0.0006], ["Ni", "4a", 0, 0.2238, 0.3992], ["Ni", "4a", 0, 0.4295, 0.5847], ["Ni", "8b", 0.1333, 0.0141, 0.2428], ["Ni", "8b", 0.1331, 0.327, 0.7647], ["Ni", "8b", 0.1326, 0.3431, 0.225], ["Ni", "8b", 0.1816, 0.1881, 0.5623], ["Ni", "8b", 0.1901, 0.4658, 0.4325], ["B", "4a", 0, 0.1637, 0.668], ["B", "4a", 0, 0.4865, 0.3373], ["B", "8b", 0.2053, 0.1911, 0.3781], ["B", "8b", 0.2129, 0.4637, 0.6132]], "relaxed_in": "rVV10", "starting_structure": "a measured one from the Crystallography Open Database"}, "notes_on_the_results": {"notes": ["Sound, from the elastic constants by VASP's rVV10: not settled, since a strained cell's calculation failed."]}, "run_times": {"this_calculation": ["The learned potential PET-OMat, finite-difference Hessian to precondition DFT's relaxation, 2 runs (38 atoms): 22 to 24 s each on 4 vCPUs (AMD EPYC).", "VASP, rVV10 relaxation in a fixed cell for the elastic constants (38 atoms, 600 k-points, 5 steps): 6.9 h on 32 vCPUs (AMD EPYC).", "VASP, rVV10 relaxation in a fixed cell for the elastic constants, unfinished (38 atoms, 600 k-points): 10 h on 32 vCPUs (AMD EPYC).", "Together these used 553 vCPU-hours."]}}